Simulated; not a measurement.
{"formula": "RbPbPrBr6", "space_group": "P-31c", "property": "effective masses", "method": {"name": "r²SCAN+rVV10 without spin–orbit coupling or phonons, as the bare bands' conductivity masses, averaged over each edge's carriers at 300 K", "program": "Our DFT code and BoltzTraP2 26.3.1"}, "notes": ["A carrier's mass is the harmonic mean over directions.", "The distance to the next band is the least at one k-point, among the states within 0.1 eV of the edge.", "Spin–orbit coupling on its heavy atoms can change the masses markedly.", "Real 4f levels, which are left out, can lie within the gap, and then take the place of a band edge.", "Coordinates of k are in the reciprocal axes of the conventional cell.", "The remaining notes are on the crystal's structure and ground state.", "Pr is calculated as trivalent, with its 4f electrons held in the core, so their moment and levels are left out. Its PAW file is pslibrary's, regenerated with an added f projector that was set by agreement with VASP.", "The gap in r²SCAN+rVV10 is usually too narrow, but the 4f levels that are left out, above all Pr's and Tb's, can really lie inside a wide gap, and make the real one narrower still.", "With spin–orbit coupling a gap in r²SCAN+rVV10 is usually too narrow, so it needn't be nearer the real one than the gap without.", "The ground state's values with spin–orbit coupling are our DFT code's without it, plus the changes that VASP finds in r²SCAN, since our DFT code can't add it with our PAW files that hold 4f electrons in the core."], "caution": "Some of these results are doubtful; see the notes after them.", "structure": {"cell": {"a": 7.73, "c": 13.893}, "sites": [["Rb", "2b", 0, 0, 0], ["Pb", "2c", "1/3", "2/3", 0.25], ["Pr", "2d", "2/3", "1/3", 0.25], ["Br", "12i", 0.0098, 0.3771, 0.6282]], "relaxed_in": "r²SCAN+rVV10", "starting_structure": "a calculated one from the Alexandria database"}, "values": {"electron_mass_mₑ": 16, "electron_masses_by_direction_mₑ": {"in the ab plane": 12, "along c": 37}, "electron_density_of_states_mass_mₑ": 18, "effective_density_of_conduction_states_at_300_K_per_cm3": 1.9e+21, "conduction_bottom_at": "near k = (0.37, 0.27, 0.33)", "distance_to_the_next_conduction_band_eV": 0.0, "hole_mass_mₑ": 9.5, "hole_masses_by_direction_mₑ": {"in the ab plane": 10, "along c": 8.8}, "hole_density_of_states_mass_mₑ": 14, "effective_density_of_valence_states_at_300_K_per_cm3": 1.3e+21, "valence_top_at": "near k = (0.27, 0.2, 0)", "distance_to_the_next_valence_band_eV": 0.0}, "ground_state": {"method": "r²SCAN+rVV10", "program": "our DFT code", "energy_above_hull_meV_per_atom": 69, "magnetic_order_without_4f_moments": "none"}, "notes_on_the_results": {"notes": ["The remaining notes are on the crystal's structure and ground state.", "The ground state's band edges weren't searched for again with spin–orbit coupling, so its gap with that may be too wide."], "on_the_method": {"known_error": "We have no test on bands as narrow as its electrons' and holes', whose masses depend strongly on the functional, and whose real carriers often hop as small polarons."}}, "run_times": {"this_property": ["Our DFT code, r²SCAN+rVV10 single point with band energies, 5 runs (18 atoms, 18 k-points): from 11 s (bands at 88 k-points) to 84 s (bands at 320 k-points) on 16 vCPUs, summing to 3.1 min.", "Our DFT code, r²SCAN+rVV10 single point with band energies (18 atoms, 18 k-points, bands at 2 k-points): 13 s on 4 vCPUs (Intel Xeon).", "BoltzTraP2, band interpolation and Boltzmann transport (18 atoms, 11 bands, 222 irreducible k-points): 3 s on 4 vCPUs (Intel Xeon).", "Together these used 51 vCPU-minutes."]}}